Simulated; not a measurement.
{"formula": "CsCuOsBr6", "space_group": "P312", "property": "band gap", "method": {"name": "HSE06, without phonons or spin–orbit coupling", "program": "dft", "known_error": "In our tests on 44 magnetic insulators of 3d metals, HSE06 missed the measured gap, mostly an edge of absorption, by 0.7 eV on average, and was usually too wide."}, "notes": ["The least direct gap is taken within one spin.", "HSE06's band edges were sought on its k-mesh, at points where the ground state's bands lie at or near their edges, and where its own levels pointed to a narrower gap. So a place that symmetry doesn't fix is usually taken from those bands, and is only rough.", "HSE06 with spin–orbit coupling isn't set up here for magnets.", "Spin–orbit coupling, which is left out, may change this gap.", "Coordinates of k are in the reciprocal axes of the conventional cell.", "The remaining notes are on the crystal's structure and ground state.", "r²SCAN binds monovalent Cu in halides too weakly against divalent Cu and the metal, by 0.3 to 0.5 eV for each Cu atom in our tests against measurement. So it makes the real CuCl, CuBr and CuI unstable, and halides with less Cu too stable.", "The magnetic orders were compared without spin–orbit coupling, which is strong on Os, and can change which is lowest.", "r²SCAN+rVV10 can choose the wrong magnetic order, or give one to a crystal that really has none."], "caution": "The crystal's structure or ground state is in some doubt; see the notes after the results.", "structure": {"cell": {"a": 6.558, "c": 8.165}, "sites": [["Cs", "1a", 0, 0, 0], ["Cu", "1d", "1/3", "2/3", 0.5], ["Os", "1f", "2/3", "1/3", 0.5], ["Br", "6l", 0.3639, 0.0123, 0.6732]], "relaxed_in": "r²SCAN+rVV10", "starting_structure": "a calculated one from the Alexandria database"}, "values": {"band_gap_eV": 0.67, "gap_type": "indirect", "valence_top_at": "near k = (0.33, 0.33, 0.33)", "conduction_bottom_at": "M", "least_direct_gap_eV": 0.74, "least_direct_gap_at": "M", "band_gap_with_spin_orbit_eV": null}, "ground_state": {"method": "r²SCAN+rVV10", "program": "dft", "energy_above_hull_meV_per_atom": 116, "band_gap_eV": 0.07, "band_gap_with_spin_orbit_eV": 0.0, "magnetic_order": "ferromagnetic", "kind_of_order_is_decided_in_this_method": false}, "notes_on_the_results": {"notes": ["Both edges belong to the minority spin.", "The remaining notes are on the crystal's structure and ground state.", "The magnetic order is undecided, since the lowest states are too close to rank with confidence."]}, "run_times": {"this_property": ["HSE06 single point with band energies, 3 runs (9 atoms, 24 k-points, spin-polarised): from 23 s (bands at 5 k-points) to 54 s (bands at 4 k-points) on 16 vCPUs, summing to 1.8 min.", "PBEsol+U single point (9 atoms, 12 k-points, spin-polarised): 9 s on 4 vCPUs (Intel Xeon).", "PBEsol+U search for the lowest filling of the orbitals (9 atoms, 12 k-points, spin-polarised, light settings): 30 s on 4 vCPUs (Intel Xeon).", "PBEsol+U single point (9 atoms, 12 k-points, spin-polarised): 9 s on 4 vCPUs (Intel Xeon).", "Together these used 31 vCPU-minutes."]}}